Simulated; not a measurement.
{"formula": "Mn2TeS6", "space_group": "C2/m", "property": "effective masses", "method": {"name": "r²SCAN+rVV10 without spin–orbit coupling or phonons, as the bare bands' conductivity masses, averaged over each edge's carriers at 300 K", "program": "The DFT code and BoltzTraP2 26.3.1", "known_error": "We have no test on magnets, whose masses depend strongly on the functional."}, "notes": ["A carrier's mass is the harmonic mean over directions.", "The distance to the next band is the least at one k-point, among the states within 0.1 eV of the edge.", "Spin–orbit coupling on its heavy atoms can change the masses markedly.", "The moments are held in their order, which a real crystal may have lost at 300 K. Another order, even of nearly the same energy, can halve or double a heavy mass.", "The remaining notes are on the crystal's structure and ground state.", "r²SCAN+rVV10 can choose the wrong magnetic order, or give one to a crystal that really has none."], "caution": "Some of these results are doubtful; see the notes after them.", "structure": {"cell": {"a": 15.129, "b": 3.488, "c": 7.239, "beta": 103.17}, "sites": [["Mn", "4i", 0.3295, 0, 0.6572], ["Te", "2a", 0, 0, 0], ["S", "4i", 0.1771, 0, 0.1234], ["S", "4i", 0.1724, 0, 0.5632], ["S", "4i", 0.4899, 0, 0.727]], "relaxed_in": "r²SCAN+rVV10", "starting_structure": "a calculated one from the Alexandria database"}, "values": {"electron_mass_mₑ": 0.96, "electron_masses_by_direction_mₑ": {"along b": 0.48, "at 5° from c": 1.1, "at 5° from the normal to the bc plane": 7.9}, "electron_mass_within_layers_mₑ": 0.78, "electron_density_of_states_mass_mₑ": 1.9, "effective_density_of_conduction_states_at_300_K_per_cm3": 6.6e+19, "distance_to_the_next_conduction_band_of_its_spin_eV": 0.03, "hole_mass_mₑ": 1.2, "hole_masses_by_direction_mₑ": {"at 2° from the normal to the ab plane": 0.6, "along b": 1.7, "at 2° from a": 3.0}, "hole_mass_within_layers_mₑ": 1.2, "hole_density_of_states_mass_mₑ": 1.6, "effective_density_of_valence_states_at_300_K_per_cm3": 5.3e+19, "distance_to_the_next_valence_band_of_its_spin_eV": 0.04}, "ground_state": {"method": "r²SCAN+rVV10", "program": "dft", "energy_above_hull_meV_per_atom": 64, "magnetic_order": "antiferromagnetic"}, "notes_on_the_results": {"notes": ["The real crystal may be a metal, without these band edges.", "The magnetic cell is twice as large as the crystal's primitive cell. That folds the bands, so the next band can be the same one, brought from another wavevector.", "The remaining notes are on the crystal's structure and ground state.", "Calculated moments can open a gap as narrow as this crystal's in one that is really a metal, as r²SCAN's do in TaSe₂, though a real gap may also be wider."]}, "run_times": {"this_property": ["r²SCAN+rVV10 single point with band energies, 7 runs (18 atoms, 288 k-points, spin-polarised): from 16 s (bands at 2 k-points) to 90 s (bands at 320 k-points) on 16 vCPUs (AMD EPYC), summing to 6.5 min.", "BoltzTraP2, band interpolation and Boltzmann transport (18 atoms, 12 bands, 566 irreducible k-points): 29 s on 4 vCPUs (Intel Xeon).", "Together these used 1.8 vCPU-hours."]}}